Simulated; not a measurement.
{"formula": "NiICl", "space_group": "C2/m", "property": "refractive index and optical absorption", "method": {"name": "r²SCAN+U+rVV10 by independent particles, moved to HSE06's gap, without excitons, local fields, phonons or spin–orbit coupling", "program": "dft", "known_error": "We have no test on magnets, and in our tests on 54 other crystals with direct gaps over 1.2 eV, it missed the refractive index measured below the gap by 3% on average."}, "notes": ["In a magnet one shift for all transitions is crude, and those within an ion's own shell, which colour many such crystals, are missing. Local fields would lower the index and the absorption most for light polarised perpendicular to its layers. In our tests on four layered semiconductors, that index less the one within the layers was 0.2 to 0.6 too high, so a large birefringence may be half the real one, and a small one many times too small or of the wrong sign. If p, d or f levels of I form a band edge, spin–orbit coupling mixes them, which can brighten a weak or forbidden transition, though not one that parity forbids, and can shrink the spread between polarisations.", "Spin–orbit coupling, which is left out, narrows the band gap by an estimated 0.10 eV, and may move the onsets by as much.", "The onsets share the error of HSE06's gap. In our tests on 44 magnetic insulators of 3d metals, HSE06 missed the measured gap, mostly an edge of absorption, by 0.7 eV on average, and was usually too wide.", "The remaining notes are on the crystal's structure and ground state.", "In our tests on five chlorides and bromides, the gap in r²SCAN with a U was up to 1.5 eV too narrow.", "r²SCAN+U+rVV10 can choose the wrong magnetic order, or give one to a crystal that really has none."], "structure": {"cell": {"a": 13.317, "b": 3.757, "c": 6.359, "beta": 109.09}, "sites": [["Ni", "4i", 0.2491, 0, 0.2367], ["I", "4i", 0.3784, 0, 0.6706], ["Cl", "4i", 0.1498, 0, 0.8475]], "relaxed_in": "r²SCAN+U+rVV10 (U = 2.4 eV on Ni)", "starting_structure": "a calculated one from the Alexandria database"}, "values": {"refractive_index_at_long_wavelengths": 2.18, "electronic_permittivity": 4.75, "refractive_index_at_589_nm": 2.3, "refractive_index_at_589_nm_by_polarisation": {"nearly perpendicular to the bc plane": 2.24, "at 4° from c": 2.29, "along b": 2.36}, "birefringence_at_long_wavelengths": 0.095, "birefringence_at_589_nm": 0.119, "abbe_number": null, "onset_of_direct_absorption_at_1_per_μm_eV": 3.07, "onset_above_band_gap_eV": 0.68, "onset_of_direct_absorption_at_10_per_μm_eV": 3.31, "direct_absorption_at_589_nm_per_μm": 0, "efficiency_of_an_ideal_solar_cell_0.5_μm_thick_by_direct_absorption_percent": 4.1}, "ground_state": {"method": "r²SCAN+U+rVV10", "program": "dft", "energy_above_hull_meV_per_atom": 28, "magnetic_order": "antiferromagnetic"}, "notes_on_the_results": {"notes": ["Every transition is moved up by 0.78 eV, which makes the least direct gap 2.44 eV, as in HSE06. The band gap in HSE06 is 2.39 eV, and without phonons nothing is absorbed between the two.", "The transition across r²SCAN+U+rVV10's least direct gap is weak: its Kane energy 2|p|²/m is 0.02 eV, as a mean over polarisations. The first transition at that point whose mean Kane energy is 1 eV or more lies 1.59 eV higher.", "Direct absorption that is under 1 per μm, but can still matter in a thick piece, begins at the least direct gap of 2.44 eV.", "Some polarisation reaches 1 per μm at 2.98 eV, and at 3.18 eV all of them do, a spread of 0.20 eV. The first polarisation lies along b and the last at 23° from c, 90° apart. In between, the strongest absorption falls back to 1.2 per μm, at 3.06 eV.", "Up to 9 eV, the mean ε₂, smoothed by 0.1 eV, has peaks of 3.6 at 4.0 eV and 6.8 at 8.0 eV.", "The mean index rises by 0.1137 from 656 to 486 nm, for an Abbe number of 11.4, which doesn't count, since the crystal absorbs at or near those wavelengths.", "Sunlight (AM1.5G) offers 7.6 mA/cm² above the band gap of 2.39 eV, of which a film 500 nm thick on a mirror, with no reflection at its front, absorbs 2.2 by direct transitions. With only the radiative loss of a perfect absorber with that gap, a film's efficiency would be 4.1%."]}, "run_times": {"this_property": ["HSE06 single point with band energies (12 atoms, 24 k-points, bands at 6 k-points, spin-polarised): 60 s on 16 vCPUs (Intel Xeon).", "r²SCAN+U+rVV10 single point with independent-particle optics (12 atoms, 144 k-points, 72-point k-mesh for the optics, 159 bands, k·p interpolation between the k-points, spin-polarised): 62 s on 16 vCPUs (Intel Xeon).", "r²SCAN+U+rVV10 single point with independent-particle optics (12 atoms, 144 k-points, 1 k-point for the optics, 42 empty bands, spin-polarised): 37 s on 16 vCPUs (Intel Xeon).", "Together these used 42 vCPU-minutes."]}}